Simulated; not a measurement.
{"formula": "Cu2WS4", "space_group": "I-42m", "property": "point defect", "of": {"defect": "S vacancy"}, "method": {"name": "DD-RSH-CAM supercell at one k-point, with the atoms held where r²SCAN+rVV10 left them after a search in PBEsol, and corrected for its size", "program": "VASP 6.6.1, with our DFT code for the band gap and the permittivities, and pydefect 0.10.1 for the correction", "known_error": "Seven anion vacancies' levels were 0.2 eV from measured ones on average."}, "notes": ["Charges from +2 to −2 were calculated, in a supercell of 56 atoms whose images lie 10.8 Å apart. There, at one mean-value k-point, away from Γ, VASP relaxed ten defect structures with PBEsol, and then, with r²SCAN+rVV10, the best at each charge that the defect held. A relaxation stops, often at its first step in the second functional, once it is predicted to gain under 4 meV more in the first or 8 meV in the second, and that gain is counted. One that runs out of steps may have up to 50 meV left. The size correction (after Kumagai and Oba) uses a static permittivity of 5.0 to 7.5 by axis.", "The remaining notes are on the crystal's structure and ground state.", "r²SCAN+rVV10 puts Cu's and Ag's filled d levels too high, so such a compound's gap is typically 0.6 to 1.1 eV too narrow, and can close."], "caution": "Some of these results are doubtful; see the notes after them.", "structure": {"cell": {"a": 5.393, "c": 10.119}, "sites": [["Cu", "4c", 0, 0.5, 0], ["W", "2a", 0, 0, 0], ["S", "8i", 0.239, 0.239, 0.1274]], "relaxed_in": "r²SCAN+rVV10", "starting_structure": "a measured one from the Crystallography Open Database"}, "values": {"host_band_gap_eV": 2.8, "stable_charges": [1, 0], "transition_levels": [{"charges": "+1/0", "above_valence_band_eV": 0.47, "below_conduction_band_eV": 2.33}]}, "ground_state": {"method": "r²SCAN+rVV10", "program": "our DFT code", "energy_above_hull_meV_per_atom": 39, "magnetic_order": "none"}, "repeats": [{"of": "the study of a defect in DD-RSH-CAM", "report": ["Our DFT code repeated one DD-RSH-CAM run for each charge that counts, on the structure that was picked from VASP's runs, with its own PAW files. Counting from the valence-band top, it has (+1/0) at 0.46 eV (0.47 eV). VASP's values are in brackets. The gap, the step from the supercell's k-point to the true valence-band top and the permittivity weren't repeated. Our DFT code's orbitals weren't examined, so VASP's runs decide which states count.", "VASP finds no acceptor level, and the states that our DFT code repeated give none."], "run_times": {"this_calculation": ["Our DFT code, DD-RSH-CAM single point, 4 runs (1 k-point): from 5.3 min (55 atoms) to 15 min (55 atoms, spin-polarised, charged cell) on 16 vCPUs (AMD EPYC), summing to 38 min.", "pydefect, finite-size charge corrections, 2 runs: 2 s each on 4 vCPUs (AMD EPYC).", "Our DFT code, r²SCAN+rVV10 single point with band energies (7 atoms, 147 k-points, bands at 26 k-points): 9 s on 4 vCPUs (AMD EPYC).", "Together these used 10 vCPU-hours."]}}], "notes_on_the_results": {"notes": ["VASP then ran DD-RSH-CAM on three of the defect's structures and on the perfect cell, with the atoms held. Those are the states that were stable in r²SCAN or might become so, and the hybrid hasn't tested any other charge. The valence-band top is the perfect cell's highest level, moved by r²SCAN's step from its k-point to the true top, and the gap of 2.8 eV is DD-RSH-CAM's by our DFT code. These values leave out spin–orbit coupling, which narrows the ground state's gap by 0.02 eV. DD-RSH-CAM's share of exact exchange falls from 100% at short range to 16% at long range, which is the inverse of the crystal's electronic permittivity, and is half way between at 0.4 Å. Where a band edge is made of d levels whose shell isn't full, DD-RSH-CAM's gap can be far too wide: by 1 to 3 eV in the monoxides from MnO to NiO (Liu et al., 2020, J. Phys.: Condens. Matter 32, 015502). In our tests it is 0.7 eV too wide in TiO₂, whose shell is empty, and in LiCoO₂, whose cobalt has no moment, it is 6.5 eV where HSE06 gives 4.2. In our tests DD-RSH-CAM gives Cu₂O its measured gap, but makes those of CuCl, CuBr and CuI 0.5 to 0.8 eV too wide.", "As the Fermi level rises through the gap, the defect's charge goes from +1 to 0. (+1/0) lies 0.47 eV above the valence-band top and 2.33 eV below the conduction-band bottom. No negative state was found to be stable in the gap (though the crossing (0/−1) lies only 0.03 eV inside the conduction band).", "Counting from the valence-band top, the study from r²SCAN+rVV10's energies, in HSE06's gap of 2.3 eV, has (+1/0) at 0.40 eV; (0/−1) at 2.29 eV. That puts (+1/0) 1.93 eV and (0/−1) 0.04 eV below HSE06's conduction-band bottom.", "At a charge of +1, with one unpaired electron and 83% of the atoms' spin on one W, its nearest W (at first 2.23 Å away) moves about 0.05 Å outwards, and its 2 nearest Cu (at first 2.30 Å away) move about 0.35 Å outwards. At a charge of 0, its nearest W (at first 2.23 Å away) moves about 0.25 Å outwards, and its 2 nearest Cu (at first 2.30 Å away) move about 0.05 Å inwards.", "At a charge of 0, DD-RSH-CAM leaves a force of 1.0 eV/Å, net of any in the perfect cell, on an atom, so that state might gain up to some tenths of an eV by relaxing."]}, "run_times": {"this_property": ["Our DFT code, r²SCAN DFPT permittivity and Born charges with their ground state (7 atoms, 5×5×5 k-mesh, further k-points of its own for the field's response): 41 s on 4 vCPUs (Intel Xeon).", "Our DFT code, RPA@r²SCAN dielectric matrix at one q-point with its ground state (7 atoms, 4 k-points, 1,321 empty bands, 150 eV screening cutoff): 21 s on 16 vCPUs (AMD EPYC).", "Our DFT code, DD-RSH-CAM single point (7 atoms, 75 k-points): 30 s on 16 vCPUs (AMD EPYC).", "Our DFT code, DD-RSH-CAM's screened stand-in single point with band energies (7 atoms, 75 k-points, bands at 5 k-points): 61 s on 16 vCPUs (AMD EPYC).", "Our DFT code, r²SCAN single point, 2 runs (7 atoms): 7 s (75 k-points) and 10 s (245 k-points) on 4 vCPUs (AMD EPYC).", "Our DFT code, r²SCAN single point with band energies, 3 runs (7 atoms, 75 k-points): from 9 s (bands at 12 k-points) to 14 s (bands at 63 k-points) on 4 vCPUs (AMD EPYC), summing to 34 s.", "Our DFT code, HSE06 single point with band energies (7 atoms, 75 k-points, bands at 5 k-points): 45 s on 16 vCPUs (AMD EPYC).", "Our DFT code, r²SCAN single point with band energies (7 atoms, 147 k-points, bands at 4 k-points): 9 s on 4 vCPUs (AMD EPYC).", "Our DFT code, r²SCAN DFPT Γ-point phonons, permittivity and Born charges with their ground state (7 atoms, 5×5×5 k-mesh, further k-points of its own for the field's response): 22 s on 16 vCPUs (AMD EPYC).", "pydefect, finite-size charge corrections, 14 runs: 2 to 3 s each on 4 vCPUs (AMD EPYC), summing to 34 s.", "Its runs, timed or not, include those on the perfect crystal, and the semilocal search for the defect's structures."]}}